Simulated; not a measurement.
{"formula": "SrPO3F", "space_group": "P2_1/c", "property": "lattice thermal conductivity", "of": {"temperature_K": 300}, "method": {"name": "the phonons' Boltzmann equation with three-phonon, four-phonon and isotope scattering, and wave-like tunnelling between branches, on forces from r²SCAN", "program": "The DFT code, phono3py 4.13 and FourPhonon 1.3, with our own scripts for the force constants", "known_error": "In our test of r²SCAN near 300 K on 44 crystals that are bonded in three dimensions, it lay typically 13% above single crystals' measured values and 50% above polycrystals', and one in ten was off by a factor of 2."}, "notes": ["The crystal is taken as perfectly ordered, and any mixing of its elements on one kind of site, as in a solid solution, would usually lower the conductivity, and greatly if their masses differ widely.", "The conductivity is a mean over directions, for the perfect lattice as it is at 0 K, whether or not that survives to this temperature.", "The force constants were fitted to the forces in 70 randomly displaced supercells, with Born charges found by perturbation theory with r²SCAN.", "The strongest bonds set the cubic forces' share, which says little of a loosely held atom.", "The carriers' medians are weighted by the heat that each mode carries, and that of the free path needn't be the product of the other two. These medians follow whichever modes still carry the heat, so more scattering can raise them.", "Branches are counted from the lowest at each wavevector.", "The phonons' mesh has 245 wavevectors, and a listed mode's share of the heat is that of all its equivalent wavevectors together. The modes nearest Γ also stand for the longer waves that the mesh misses, so their shares, and those of the lowest frequencies, depend on the mesh. The four-phonon rates are sampled at random, so the lifetime and share of a mode that is scattered mostly that way can be far off.", "Tunnelling between branches is in the conductivity, and is left out of the shares of the heat and of the medians.", "The grains' walls are taken to scatter every phonon. The values by axis within one grain have the bulk crystal's tunnelling.", "Wavevectors q are in the reciprocal axes of the conventional cell.", "The remaining notes are on the crystal's structure and ground state.", "The gap in r²SCAN is typically 20 to 30% too narrow, by our tests."], "structure": {"cell": {"a": 6.707, "b": 7.118, "c": 8.724, "beta": 128.26}, "sites": [["Sr", "4e", 0.1651, 0.1376, 0.271], ["P", "4e", 0.2839, 0.6451, 0.1799], ["O", "4e", 0.1152, 0.6831, 0.6172], ["O", "4e", 0.1985, 0.0136, 0.741], ["O", "4e", 0.3529, 0.5994, 0.0494], ["F", "4e", 0.4419, 0.2042, 0.1224]], "relaxed_in": "r²SCAN", "starting_structure": "a calculated one from the Materials Cloud three-dimensional crystals database, as copied in the data set Massive Atomic Diversity"}, "values": {"conductivity_W_per_m_K": 1.9, "conductivity_by_axis_W_per_m_K": {"a": 1.9, "b": 2.2, "c": 2.0}, "principal_conductivities_W_per_m_K": [1.7, 2.0, 2.2], "isotopically_pure_conductivity_W_per_m_K": 1.9, "conductivity_in_100_nm_grains_W_per_m_K": 1.7, "conductivity_by_axis_within_one_100_nm_grain_W_per_m_K": {"a": 1.7, "b": 1.9, "c": 1.7}, "frequency_below_which_heat_is_carried_in_100_nm_grains_cm-1": {"50%": 60, "90%": 164}, "percent_of_heat_by_the_lowest_three_branches_in_100_nm_grains": 66, "lattice_thermal_diffusivity_mm2_per_s": 0.91, "isochoric_heat_capacity_MJ_per_m3_K": 2.14, "heat_carriers": {"median_free_path_nm": 11, "median_speed_km_per_s": 2.4, "median_lifetime_ps": 4.0, "percent_of_heat_capacity_that_carries_half_the_heat": 1.1}, "frequency_below_which_heat_is_carried_cm-1": {"50%": 55, "90%": 153}, "percent_of_heat_by_frequency_cm-1": {"0 to 25": 8, "25 to 50": 32, "50 to 75": 29, "75 to 100": 11, "100 to 125": 6, "125 to 150": 5, "150 to 175": 3, "175 to 200": 1, "200 to 225": 1, "over 225": 5}, "percent_of_heat_by_branch": {"1": 27, "2": 22, "3": 22, "4": 4, "5": 2, "6": 1, "7 to 72": 22}, "modes_that_carry_the_most_heat": [{"branch": 3, "at": "q = (0, 1/7, 0)", "equivalent_wavevectors": 2, "frequency_cm-1": 42, "speed_km_per_s": 6.0, "lifetime_ps": 10, "percent_of_heat": 3.4}, {"branch": 3, "at": "q = (1/7, 1/7, 0)", "equivalent_wavevectors": 4, "frequency_cm-1": 52, "speed_km_per_s": 4.6, "lifetime_ps": 7.0, "percent_of_heat": 3.1}, {"branch": 3, "at": "q = (1/7, 1/7, −1/5)", "equivalent_wavevectors": 4, "frequency_cm-1": 58, "speed_km_per_s": 5.1, "lifetime_ps": 5.4, "percent_of_heat": 2.7}, {"branch": 1, "at": "q = (0, 1/7, 1/5)", "equivalent_wavevectors": 4, "frequency_cm-1": 28, "speed_km_per_s": 2.4, "lifetime_ps": 21, "percent_of_heat": 2.4}, {"branch": 1, "at": "q = (0, 0, 1/5)", "equivalent_wavevectors": 2, "frequency_cm-1": 22, "speed_km_per_s": 2.3, "lifetime_ps": 31, "percent_of_heat": 2.0}, {"branch": 2, "at": "q = (0, 1/7, 0)", "equivalent_wavevectors": 2, "frequency_cm-1": 21, "speed_km_per_s": 3.2, "lifetime_ps": 21, "percent_of_heat": 2.0}, {"branch": 1, "at": "q = (0, 1/7, 0)", "equivalent_wavevectors": 2, "frequency_cm-1": 15, "speed_km_per_s": 2.3, "lifetime_ps": 41, "percent_of_heat": 2.0}, {"branch": 1, "at": "q = (1/7, 0, −1/5)", "equivalent_wavevectors": 2, "frequency_cm-1": 26, "speed_km_per_s": 3.0, "lifetime_ps": 18, "percent_of_heat": 2.0}], "heat_capacity_weighted_anharmonic_linewidth_percent_of_frequency": 2.5, "cubic_forces_at_classical_thermal_displacements_percent_of_harmonic": 14, "four_phonon_percent_of_heat_carrying_phonons_scattering": 19, "tunnelling_percent_of_conductivity": 17}, "ground_state": {"method": "r²SCAN", "program": "dft", "energy_above_hull_meV_per_atom": 0, "magnetic_order": "none"}, "notes_on_the_results": {"notes": ["The direction of the lowest principal value lies 18° from the normal to b and c.", "The conductivity would be 27% higher without four-phonon scattering, and unchanged in the relaxation-time approximation.", "Our own correction for the longest sound waves, which phono3py's mesh samples poorly, gives 13% of the conductivity.", "Tunnelling isn't calculated again for the mean values without four-phonon scattering, with one isotope of each element and in grains, but is held at 0.33 W/(m K).", "By the fitted force constants, the lowest optical mode at Γ is 82 cm⁻¹, with 45% of its kinetic energy on Sr, 21% on F, 21% on O and 12% on P; and the lowest mode of the waves that double the cell, at q = (0, 0, 1/2), is 51 cm⁻¹, moving the atoms mostly along a, with 61% of its kinetic energy on Sr, 22% on O and 13% on P.", "A separate calculation of its harmonic spectrum, by frozen waves, found no imaginary mode at its own wavevectors."]}, "run_times": {"this_property": ["Drawing of randomly displaced supercells: 3 s on 4 vCPUs (Intel Xeon).", "r²SCAN single point, 74 runs: from 7 s (72 atoms, 4 k-points) to 44 s (120 atoms, 2×2×2 k-mesh) on 16 vCPUs (AMD EPYC), summing to 18 min.", "r²SCAN DFPT permittivity and Born charges with their ground state (24 atoms, 36 k-points, further k-points of its own for the field's response): 19 s on 16 vCPUs (AMD EPYC).", "phono3py and FourPhonon, phonon Boltzmann transport with three-phonon scattering and randomly sampled four-phonon processes, after a fit of force constants to given forces (24 atoms, 245 three-phonon q-points): 7.6 min on 16 vCPUs (AMD EPYC).", "Together these used 7.0 vCPU-hours."]}}